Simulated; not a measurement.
{"formula": "PrCo12B6", "space_group": "R-3m", "property": "plasma frequency and Fermi velocity", "method": {"name": "r²SCAN", "program": "Our DFT code and BoltzTraP2 26.3.1", "known_error": "In our tests on 28 metals, its plasma frequencies missed the measured ones by 13% in the median and were mostly too high, most of all in the magnets Fe and FeSn, at 1.7 and 2.6 times the measured."}, "notes": ["BoltzTraP2 interpolated the bands from 358 irreducible k-points. The sums over the Fermi surface are at 300 K, without spin–orbit coupling. The plasma frequency is Drude's, unscreened. All electrons are taken to have one mean free path λ, which isn't calculated. Correlations that make electrons heavier are left out.", "These are the figures of the magnetic order that is given, and can change much with that order.", "The remaining notes are on the crystal's structure and ground state.", "Pr is calculated as trivalent, with its 4f electrons held in the core, so their moment and levels are left out. Its PAW file is pslibrary's, regenerated with an added f projector that was set by agreement with VASP.", "r²SCAN can give a metal moments that are too large, or that the real one lacks, and can choose the wrong order."], "values": {"plasma_frequency_eV": 2.72, "rms_fermi_velocity_1e5_m_per_s": 2.24, "resistivity_times_mean_free_path_1e-16_ohm_m2": 17.7, "lowest_plasma_frequency_eV": 2.41, "highest_plasma_frequency_eV": 2.87, "resistivity_times_mean_free_path_along_best_axis_1e-16_ohm_m2": 17.5, "resistivity_times_mean_free_path_along_worst_axis_1e-16_ohm_m2": 18.2, "spin_polarisation_of_current_percent": 55}, "structure": {"cell": {"a": 9.399, "c": 7.4}, "sites": [["Pr", "3a", 0, 0, 0], ["Co", "18g", 0.3663, 0, 0.5], ["Co", "18h", 0.0916, 0.9084, 0.37], ["B", "18h", 0.1475, 0.8525, 0.6233]], "relaxed_in": "r²SCAN", "starting_structure": "a calculated one from the Materials Project"}, "ground_state": {"method": "r²SCAN", "program": "our DFT code", "energy_above_hull_meV_per_atom": 0, "magnetic_order_without_4f_moments": "ferromagnetic"}, "notes_on_the_results": {"notes": ["The plasma frequency is 2.87 eV in the ab plane and 2.41 along c, with a root mean square of 2.72.", "The resistivity times λ is 17.5 × 10⁻¹⁶ Ω m² in the ab plane and 18.2 along c, with a harmonic mean of 17.7.", "The mean plasma frequency is 2.40 eV for the majority spin and 1.28 eV for the minority spin, which add in squares. In these sums the two spins have 0.20 and 0.36 states per eV and atom, with root-mean-square velocities of 3.33 and 1.32 × 10⁵ m/s. With one relaxation time, the current's spin polarisation is 55%, in favour of the majority spin."]}, "run_times": {"this_property": ["Our DFT code, r²SCAN single point with band energies, 6 runs (19 atoms, 1,024 k-points, spin-polarised): from 40 s (bands at 55 k-points) to 75 s (bands at 320 k-points) on 16 vCPUs (AMD EPYC), summing to 5.8 min.", "BoltzTraP2, band interpolation and Boltzmann transport, 3 runs (19 atoms): from 8 s (22 bands, 55 irreducible k-points) to 9 s (23 bands, 358 irreducible k-points) on 4 vCPUs (AMD EPYC), summing to 25 s.", "Together these used 94 vCPU-minutes."]}}